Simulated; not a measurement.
{"formula": "K5Pb24", "space_group": "I-43m", "property": "orbital make-up of the electronic states", "method": {"name": "r²SCAN, with Löwdin's projections of the states", "program": "our DFT code", "known_error": "In our tests on 61 crystals, our DFT code and VASP agreed within 0.05 eV on a centre and 1 point on a share nine times in ten, but another choice of orbitals often changes a share by 10 to 60% of itself, and typically moves a centre by 0.1 eV, or by 0.3 for an early metal's d and 0.7 for a metal's p."}, "notes": ["Our DFT code projects the states on free atoms' orbitals, made orthogonal by Löwdin's method, and our own script averages over energy, so counts and shares are approximate.", "A shell's centre is the mean energy of the middle 80% of its filled states, over all its element's atoms, and its marks are the means around their 10% and 90% points. Its count includes its share of the bonds, so a formally empty shell has one too.", "Energies are from the Fermi level, and states are counted down to −17 eV. A shell may have gaps between its marks, so its centre is a mean and needn't be a level. Weight in a distant band can pull a mark far out, and the centre too.", "Densities of states are of both spins, and are converged to about 5%, except beside narrow peaks and in dips. Those at the Fermi level are averaged over about 0.1 eV, so beside a steep edge they take in its tail.", "The empty d shell of K isn't projected on, though those of Ca, Sr and Ba are. So the other atoms' figures take in part of that weight, and can read up to about a fifth higher than they would beside one of those three.", "The rest of the states lies in shells that aren't named, such as most elements' outer s, or in no orbital, as between the atoms. Most metals' empty p shells aren't projected on, so their neighbours' counts and shares take in part of that weight.", "These states are calculated without spin–orbit coupling, which would split Pb 6p."], "values": {"filled_shells": {"K 3p": {"electrons_per_atom": 6.0, "centre_eV": -15.58, "lower_mark_eV": -16.2, "upper_mark_eV": -15.5}, "Pb 6s": {"electrons_per_atom": 1.8, "centre_eV": -8.31, "lower_mark_eV": -10.4, "upper_mark_eV": -4.2}, "Pb 6p": {"electrons_per_atom": 2.3, "centre_eV": -2.45, "lower_mark_eV": -8.0, "upper_mark_eV": -0.6}}, "states_at_the_fermi_level_per_eV_per_atom": 0.21, "mean_states_per_eV_per_atom_in_ranges_from_the_fermi_level": {"−1.5 to 0 eV": 0.46, "−0.3 to 0 eV": 0.29, "0 to 0.3 eV": 0.21, "0 to 1.5 eV": 0.54}, "shares_at_the_fermi_level_percent": {"Pb 6p": 84, "Pb 6s": 11, "the rest": 4}, "states_at_the_fermi_level_per_eV_per_atom_of_its_element": {"Pb 6s": 0.029, "Pb 6p": 0.22}}, "structure": {"cell": {"a": 12.451}, "sites": [["K", "2a", 0, 0, 0], ["K", "8c", 0.1799, 0.1799, 0.1799], ["Pb", "24g", 0.0959, 0.0959, 0.704], ["Pb", "24g", 0.1402, 0.1402, 0.4589]], "relaxed_in": "r²SCAN", "starting_structure": "a calculated one from the Materials Project"}, "ground_state": {"method": "r²SCAN", "program": "our DFT code", "energy_above_hull_meV_per_atom": 0, "magnetic_order": "none"}, "notes_on_the_results": {"notes": ["Within 1.5 eV of the Fermi level the density of states, per eV and atom and averaged over about 0.1 eV, is highest (0.75) at +1.00 eV. Within 1.5 eV of the Fermi level it is lowest (0.16) at +0.10 eV."]}, "run_times": {"this_property": ["Our DFT code, r²SCAN single point with density of states (29 atoms, 4×4×4 k-mesh, 8×8×8 k-mesh for the density of states): 2.3 min on 16 vCPUs (Intel Xeon)."]}}